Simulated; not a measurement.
{"formula": "RhGeSb", "space_group": "P2_1/c", "property": "Mössbauer parameters", "of": {"nucleus": "121Sb"}, "method": {"name": "r²SCAN", "program": "dft", "known_error": "In our tests its isomer shifts missed 16 measured ones by 0.5 mm/s on average, and its quadrupole couplings missed 83 measured ones of various elements, three of them Sb's, by 10% in the median."}, "notes": ["The parameters are for atoms at rest. Velocities are for the γ ray of 37.13 keV. The coupling is eQVzz, for the ground level's tabulated quadrupole moment Q of −543 mb (Stone, IAEA, INDC(NDS)-0833, 2021).", "The isomer shift is against InSb, from the density at the nucleus by a straight line that is fitted to the measured shifts of 16 sites. In our tests that line put InSb itself at +0.47 mm/s, and not at zero. How well it ranks similar crystals hasn't been tested.", "Spin–orbit coupling is left out, which can move the gradients at and beside Sb. In our tests it moved some heavy elements' by next to nothing, and Bi's in Bi₂Se₃ by over half."], "values": {"sites": {"Sb": {"isomer_shift_mm_per_s": -0.74, "quadrupole_coupling_mm_per_s": 4.75, "Vzz_1e21_V_per_m2": -10.8, "asymmetry": 0.62, "Vzz_axis": "at 21° to its shortest bond (to Rh)"}}}, "structure": {"cell": {"a": 6.448, "b": 6.356, "c": 6.401, "beta": 114.35}, "sites": [["Rh", "4e", 0.2159, -0.002, 0.2001], ["Ge", "4e", 0.1439, 0.6527, 0.3241], ["Sb", "4e", 0.3555, 0.1185, 0.6374]], "relaxed_in": "r²SCAN", "starting_structure": "a calculated one from the Alexandria database"}, "ground_state": {"method": "r²SCAN", "program": "dft", "energy_above_hull_meV_per_atom": 89, "magnetic_order": "none"}, "notes_on_the_results": {"notes": ["By Löwdin's projections, Sb's valence shell holds 1.66 s and 3.13 p electrons, of which the p orbital along the axis of Vzz holds 1.11 electrons, and the two across it 1.01 each on average. These counts move charge from anions to cations, so they compare only between sites with like neighbours, and to about 0.03 electron. In our tests an imbalance of under 0.2 electron followed the gradient poorly. In a few test crystals an s electron was worth about −19 mm/s of shift, and a p electron +1."]}, "run_times": {"this_property": ["r²SCAN single point with electric field gradients, 2 runs (12 atoms): 9 s (392 k-points) and 21 s (810 k-points) on 16 vCPUs (AMD EPYC).", "r²SCAN single point (12 atoms, 392 k-points): 22 s on 16 vCPUs (AMD EPYC).", "Together these used 14 vCPU-minutes."]}}